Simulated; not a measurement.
{"formula": "SrPt3Ge2", "space_group": "P6/mmm", "property": "plasma frequency and Fermi velocity", "method": {"name": "r²SCAN", "program": "The DFT code and BoltzTraP2 26.3.1", "known_error": "In our tests on 28 metals, its plasma frequencies missed the measured ones by 13% in the median and were mostly too high, most of all in the magnets Fe and FeSn, at 1.7 and 2.6 times the measured."}, "notes": ["BoltzTraP2 interpolated the bands from 6528 irreducible k-points. The sums over the Fermi surface are at 300 K, without spin–orbit coupling. The plasma frequency is Drude's, unscreened. All electrons are taken to have one mean free path λ, which isn't calculated. Correlations that make electrons heavier are left out."], "caution": "The crystal's structure or ground state is in some doubt; see the notes after the results.", "values": {"plasma_frequency_eV": 5.66, "rms_fermi_velocity_1e5_m_per_s": 5.68, "resistivity_times_mean_free_path_1e-16_ohm_m2": 10.7, "lowest_plasma_frequency_eV": 4.3, "highest_plasma_frequency_eV": 7.68, "resistivity_times_mean_free_path_along_best_axis_1e-16_ohm_m2": 6.83, "resistivity_times_mean_free_path_along_worst_axis_1e-16_ohm_m2": 14.8}, "structure": {"cell": {"a": 5.772, "c": 3.89}, "sites": [["Sr", "1a", 0, 0, 0], ["Pt", "3g", 0.5, 0, 0.5], ["Ge", "2c", "1/3", "2/3", 0]], "relaxed_in": "r²SCAN", "starting_structure": "a calculated one from the Alexandria database"}, "ground_state": {"method": "r²SCAN", "program": "dft", "energy_above_hull_meV_per_atom": 72, "magnetic_order": "none"}, "notes_on_the_results": {"notes": ["The plasma frequency is 4.30 eV in the ab plane and 7.68 along c, with a root mean square of 5.66. On their own k-mesh, these sums have 0.71 states per eV and atom at the Fermi level.", "The resistivity times λ is 14.8 × 10⁻¹⁶ Ω m² in the ab plane and 6.83 along c, with a harmonic mean of 10.7.", "The remaining notes are on the crystal's structure and ground state.", "Another structure of this formula, one built by analogy with a form of SrNi₃Ge₂, in space group P6_3/mmc, lies 22 meV per atom below the crystal."]}, "run_times": {"this_property": ["r²SCAN single point with band energies, 2 runs (6 atoms, 490 k-points): 12 s (bands at 70 k-points) and 12 s (bands at 171 k-points) on 4 vCPUs (AMD EPYC).", "r²SCAN single point with band energies, 13 runs (6 atoms, 490 k-points): from 5 s (bands at 390 k-points) to 17 s (bands at 1,632 k-points) on 16 vCPUs (AMD EPYC), summing to 2.8 min.", "BoltzTraP2, band interpolation and Boltzmann transport, 5 runs (6 atoms, 4 bands): from 8 s (70 irreducible k-points) to 65 s (2,448 irreducible k-points) on 4 vCPUs (AMD EPYC), summing to 1.8 min.", "BoltzTraP2, band interpolation and Boltzmann transport (6 atoms, 4 bands, 6,528 irreducible k-points): 4.7 min on 32 vCPUs (AMD EPYC).", "Together these used 3.4 vCPU-hours."]}}